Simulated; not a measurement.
{"formula": "Ag", "space_group": "P6_3/mmc", "property": "electron–phonon coupling and superconductivity", "method": {"name": "Harmonic phonons and their coupling to the electrons by linear response in r²SCAN, without spin–orbit coupling, and then the isotropic Eliashberg equations, with an assumed μ* of 0.13, the conventional value (arXiv:cond-mat/9604124), which we take at the phonons' root mean square energy", "program": "dft", "known_error": "In our tests on 39 superconductors it gave 0.3 to 5.5 times the measured transition temperature, and typically 1.3 times, on 20 its λ was typically 1.5 times the value inferred from experiment, and a few metals that hardly superconduct, or don't, got transitions of up to 12 K."}, "notes": ["The mesh of phonons stands for a supercell 12 Å wide. The electrons' smearing of 0.4 eV, with which the phonons were calculated, can hide a weak charge-density wave. For the sums over the Fermi surface, the phonons and their coupling were interpolated onto a much denser mesh.", "With an eighth of the points on the mesh for the Fermi surface, λ comes out within 1%. The full mesh's density of states is within 3% of the converged one. The phonons' own mesh wasn't refined. At q = (0, 0, 0.5) and q = (0.5, 0, 0.5) in the reciprocal axes of the cell that is given, where a distortion would double the primitive cell, the phonons are merely interpolated, so an instability there could be missed.", "A transition temperature of zero means that none was found down to 0.1 K."], "structure": {"cell": {"a": 2.898, "c": 4.764}, "sites": [["Ag", "2c", "1/3", "2/3", 0.25]], "relaxed_in": "r²SCAN", "starting_structure": "a measured one from the Crystallography Open Database"}, "values": {"electron_phonon_coupling_lambda": 0.15, "three_lowest_branches_share_of_lambda_percent": 49, "most_strongly_coupled_share_of_the_zone_that_gives_half_of_lambda_percent": 40, "superconducting_temperature_K": 0.0, "superconducting_temperature_at_other_mu_star_K": {"0.10": 0, "0.16": 0}, "superconducting_temperature_anisotropic_K": 0.0, "sommerfeld_coefficient_with_phonon_enhancement_mJ_per_K2_per_mol_of_formula_units": 0.72, "states_of_both_spins_at_fermi_level_per_eV_per_atom": 0.26, "plasma_energy_eV": 9.3, "root_mean_square_fermi_speed_1e6_m_per_s": 1.46, "coupling_weighted_logarithmic_mean_phonon_energy_meV": 12, "coupling_weighted_root_mean_square_phonon_energy_meV": 13, "lambda_times_mean_square_phonon_energy_meV2": 27, "phonon_energy_below_which_half_of_lambda_lies_meV": 13, "highest_phonon_energy_meV": 20}, "measured": ["Measured on Ag (Fm-3m): Sommerfeld coefficient 0.646 mJ/(K²·mol of atoms) (low-temperature specific heat).", "Measured on Ag (Fm-3m): Sommerfeld coefficient 0.64 mJ/(K² mol of atoms) (below 3 K, from the heat capacity).", "Measured on Ag (fcc, Fm-3m): Sommerfeld coefficient 0.65 mJ/(K²·mol of atoms).", "Measured on Ag (Fm-3m): electron–phonon coupling constant 0.1 (empirical, from tunnelling, Tc and specific heat).", "Measured on Ag (Fm-3m): electron–phonon coupling constant 0.13 (recommended thermodynamic lambda).", "Measured on Ag (Fm-3m): plasma energy 9.2 eV (optical constants).", "Measured on Ag (Fm-3m): plasma energy 9.2 eV (Drude plasma energy).", "Measured on Ag (Fm-3m): plasma energy 9 eV (approximate, Drude plasma energy)."], "ground_state": {"method": "r²SCAN", "program": "dft", "energy_above_hull_meV_per_atom": 4, "magnetic_order": "none"}, "notes_on_the_results": {"notes": ["The remaining notes are on the crystal's structure and ground state.", "r²SCAN puts another form of this element lower, and its energy above the hull is measured from that."]}, "run_times": {"this_property": ["r²SCAN single point (2 atoms, 320 k-points): 5 s on 4 vCPUs (AMD EPYC).", "r²SCAN relaxation, 2 runs (2 atoms): 9 s (3,179 k-points, 6 steps) and 18 s (7,406 k-points, 5 steps) on 4 vCPUs (AMD EPYC).", "r²SCAN DFPT electron–phonon coupling with its ground state, Boltzmann resistivity and Eliashberg equations (2 atoms, 1,296 k-points, 48-point q-mesh, 48,000-point fine k- and q-mesh): 10 min on 16 vCPUs (AMD EPYC).", "Together these used 2.8 vCPU-hours."]}}